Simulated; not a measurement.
{"formula": "ZrMn3Rh4", "space_group": "Im-3m", "property": "plasma frequency and Fermi velocity", "method": {"name": "r²SCAN", "program": "The DFT code and BoltzTraP2 26.3.1", "known_error": "In our tests on 28 metals, its plasma frequencies missed the measured ones by 13% in the median and were mostly too high, most of all in the magnets Fe and FeSn, at 1.7 and 2.6 times the measured."}, "notes": ["BoltzTraP2 interpolated the bands from 413 irreducible k-points. The sums over the Fermi surface are at 300 K, without spin–orbit coupling. The plasma frequency is Drude's, unscreened. All electrons are taken to have one mean free path λ, which isn't calculated. Correlations that make electrons heavier are left out.", "These are the figures of the magnetic order that is given, and can change much with that order.", "The remaining notes are on the crystal's structure and ground state.", "r²SCAN can give a metal moments that are too large, or that the real one lacks, and can choose the wrong order.", "r²SCAN's large moments on Mn made several metals' volumes over 5% too large in our tests."], "structure": {"cell": {"a": 6.205}, "sites": [["Zr", "2a", 0, 0, 0], ["Mn", "6b", 0, 0.5, 0.5], ["Rh", "8c", 0.25, 0.25, 0.25]], "relaxed_in": "r²SCAN", "starting_structure": "a calculated one from the Alexandria database"}, "values": {"plasma_frequency_eV": 4.24, "rms_fermi_velocity_1e5_m_per_s": 4.77, "resistivity_times_mean_free_path_1e-16_ohm_m2": 15.2, "spin_polarisation_of_current_percent": 2}, "ground_state": {"method": "r²SCAN", "program": "dft", "energy_above_hull_meV_per_atom": 0, "magnetic_order": "ferromagnetic"}, "notes_on_the_results": {"notes": ["The mean plasma frequency is 3.03 eV for the majority spin and 2.96 eV for the minority spin, which add in squares. In these sums the two spins have 0.34 and 0.11 states per eV and atom, with root-mean-square velocities of 3.92 and 6.77 × 10⁵ m/s. With one relaxation time, the current's spin polarisation is 2%, in favour of the majority spin."]}, "run_times": {"this_property": ["r²SCAN single point with band energies, 2 runs (8 atoms, 9×9×9 k-mesh, spin-polarised): 20 s (bands at 35 k-points) and 26 s (bands at 72 k-points) on 4 vCPUs (AMD EPYC).", "r²SCAN single point with band energies, 5 runs (8 atoms, 9×9×9 k-mesh, spin-polarised): from 14 s (bands at 165 k-points) to 26 s (bands at 320 k-points) on 16 vCPUs (AMD EPYC), summing to 1.7 min.", "BoltzTraP2, band interpolation and Boltzmann transport, 4 runs (8 atoms, 17 bands): from 15 s (72 irreducible k-points) to 28 s (413 irreducible k-points) on 4 vCPUs (AMD EPYC), summing to 84 s.", "Together these used 36 vCPU-minutes."]}}